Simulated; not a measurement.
{"formula": "P", "space_group": "Pm", "property": "orbital make-up of the electronic states", "method": {"name": "r²SCAN+rVV10, with Löwdin's projections of the states", "program": "our DFT code", "known_error": "In our tests on 61 crystals, our DFT code and VASP agreed within 0.05 eV on a centre and 1 point on a share nine times in ten, but another choice of orbitals often changes a share by 10 to 60% of itself, and typically moves a centre by 0.1 eV, or by 0.3 for an early metal's d and 0.7 for a metal's p."}, "notes": ["Our DFT code projects the states on free atoms' orbitals, made orthogonal by Löwdin's method, and our own script averages over energy, so counts and shares are approximate.", "A shell's centre is the mean energy of the middle 80% of its filled states, over all its element's atoms, and its marks are the means around their 10% and 90% points. Its count includes its share of the bonds, so a formally empty shell has one too.", "Energies are from the valence-band top, and states are counted down to −17 eV. A shell may have gaps between its marks, so its centre is a mean and needn't be a level. Weight in a distant band can pull a mark far out, and the centre too.", "The shares of the highest filled and the lowest empty state are means over any states that are degenerate with them. Those within 0.3 eV can differ, since a flatter band nearby can outweigh that state.", "The rest of the states lies in shells that aren't named, such as most elements' outer s, or in no orbital, as between the atoms.", "The remaining notes are on the crystal's structure and ground state.", "The gap in r²SCAN+rVV10 is typically 20 to 30% too narrow, by our tests."], "values": {"filled_shells": {"P 3p": {"electrons_per_atom": 3.3, "centre_eV": -4.24, "lower_mark_eV": -10.5, "upper_mark_eV": -1.2}}, "shares_within_0.3_eV_of_the_valence_band_top_percent": {"P 3p": 85, "the rest": 15}, "shares_within_0.3_eV_of_the_conduction_band_bottom_percent": {"P 3p": 72, "the rest": 28}, "shares_of_the_highest_filled_state_percent": {"P 3p": 85, "the rest": 15}, "shares_of_the_lowest_empty_state_percent": {"P 3p": 70, "the rest": 30}}, "structure": {"cell": {"a": 5.585, "b": 7.289, "c": 6.255, "beta": 104.17}, "sites": [["P", "1a", 0, 0, 0], ["P", "1a", 0.3861, 0, 0.208], ["P", "2c", 0.0705, 0.2347, 0.7938], ["P", "2c", 0.4468, 0.1546, 0.7661], ["P", "2c", 0.4698, 0.2365, 0.4317], ["P", "2c", 0.8625, 0.1571, 0.4599]], "relaxed_in": "r²SCAN+rVV10", "starting_structure": "a calculated one from the Alexandria database"}, "ground_state": {"method": "r²SCAN+rVV10", "program": "our DFT code", "energy_above_hull_meV_per_atom": 98, "magnetic_order": "none"}, "notes_on_the_results": {"notes": ["The remaining notes are on the crystal's structure and ground state.", "The crystal lies 98 meV per atom above another structure of this formula, in space group P2/c."]}, "run_times": {"this_property": ["Our DFT code, r²SCAN+rVV10 single point with density of states (10 atoms, 80 k-points, 720-point k-mesh for the density of states): 25 s on 16 vCPUs (AMD EPYC)."]}}